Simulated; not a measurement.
{"formula": "NbZnGa2", "space_group": "I-4m2", "property": "Bader charges", "method": {"name": "r²SCAN, with Bader's analysis of the density", "program": "our DFT code", "known_error": "In our tests on over 100 crystals, our DFT code's and VASP's mean charges of an element differed by 0.01 e in the median, and by about 0.3 e at most, in perchlorates, where our DFT code's match a calculation with all the electrons."}, "notes": ["Sites are numbered by element in the order of the structure's list, and are given only where an element's atoms differ by 0.05 e or more.", "A Bader charge is not an oxidation state: in a salt it's usually smaller, and in an alloy it also counts how the atoms share the space.", "Our own script averages the atoms' charges, and gives any maximum of the density on a bond between two like atoms of a non-metal or metalloid to those atoms.", "Electrons between the atoms, as in an electride, count as an atom's unless the density has a maximum there."], "structure": {"cell": {"a": 3.738, "c": 8.938}, "sites": [["Nb", "2a", 0, 0, 0], ["Zn", "2c", 0, 0.5, 0.25], ["Ga", "2b", 0, 0, 0.5], ["Ga", "2d", 0, 0.5, 0.75]], "relaxed_in": "r²SCAN", "starting_structure": "a calculated one from the Alexandria database"}, "values": {"mean_charges_e": {"Nb": 0.77, "Zn": -0.14, "Ga": -0.32}, "charges_of_unlike_sites_e": {"Ga1": -0.37, "Ga2": -0.26}, "mean_basin_volumes_Å3": {"Nb": 15.8, "Zn": 14.4, "Ga": 16.1}}, "ground_state": {"method": "r²SCAN", "program": "our DFT code", "energy_above_hull_meV_per_atom": 57, "magnetic_order": "none"}, "run_times": {"this_property": ["Our DFT code, r²SCAN single point with Bader charges (4 atoms, 3,888 k-points): 31 s on 4 vCPUs (AMD EPYC)."]}}